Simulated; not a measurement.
{"formula": "LaPdTl", "space_group": "P-62m", "property": "electron–phonon coupling and superconductivity", "method": {"name": "Harmonic phonons and their coupling to the electrons by linear response in r²SCAN, without spin–orbit coupling, and then the isotropic Eliashberg equations, with an assumed μ* of 0.13, the conventional value (arXiv:cond-mat/9604124), which we take at the phonons' root mean square energy", "program": "dft", "known_error": "In our tests on 39 superconductors it gave 0.3 to 5.5 times the measured transition temperature, and typically 1.3 times, on 20 its λ was typically 1.5 times the value inferred from experiment, and a few metals that hardly superconduct, or don't, got transitions of up to 12 K."}, "notes": ["The mesh of phonons stands for a supercell 12 Å wide. The electrons' smearing of 0.4 eV, with which the phonons were calculated, can hide a weak charge-density wave. For the sums over the Fermi surface, the phonons and their coupling were interpolated onto a much denser mesh.", "Spin fluctuations are left out, and if they are strong here they would lower the transition, or remove it. Spin–orbit coupling is left out, which may matter with Tl.", "Our own script gets the gap at 0 K, which is Δ and not 2Δ, from the isotropic transition by Mitrović's fit, the coherence length from that gap, and the penetration depth from λ and the plasma energy, as means over directions for a crystal without defects."], "caution": "Some of these results are doubtful; see the notes after them.", "structure": {"cell": {"a": 7.977, "c": 4.021}, "sites": [["La", "3f", 0.409, 0, 0], ["Pd", "1a", 0, 0, 0], ["Pd", "2d", "1/3", "2/3", 0.5], ["Tl", "3g", 0.7428, 0, 0.5]], "relaxed_in": "r²SCAN", "starting_structure": "a measured one from the Crystallography Open Database"}, "values": {"electron_phonon_coupling_lambda": 0.64, "lambda_by_the_element_that_moves": {"La": 0.21, "Pd": 0.18, "Tl": 0.25}, "three_lowest_branches_share_of_lambda_percent": 24, "most_strongly_coupled_share_of_the_zone_that_gives_half_of_lambda_percent": 45, "superconducting_temperature_K": 1.8, "superconducting_temperature_at_other_mu_star_K": {"0.10": 2.6, "0.16": 1.2}, "superconducting_temperature_anisotropic_K": 1.9, "superconducting_temperature_by_mcmillans_formula_K": 2.0, "superconducting_temperature_by_allen_and_dynes_formula_K": 2.1, "superconducting_gap_meV": 0.28, "gap_spread_percent": 19, "london_penetration_depth_nm": 78, "coherence_length_nm": 160, "sommerfeld_coefficient_with_phonon_enhancement_mJ_per_K2_per_mol_of_formula_units": 9.5, "states_of_both_spins_at_fermi_level_per_eV_per_atom": 0.81, "plasma_energy_eV": 3.3, "root_mean_square_fermi_speed_1e6_m_per_s": 0.35, "coupling_weighted_logarithmic_mean_phonon_energy_meV": 8.4, "coupling_weighted_root_mean_square_phonon_energy_meV": 9.9, "lambda_times_mean_square_phonon_energy_meV2": 63, "phonon_energy_below_which_half_of_lambda_lies_meV": 9.0, "highest_phonon_energy_meV": 18}, "ground_state": {"method": "r²SCAN", "program": "dft", "energy_above_hull_meV_per_atom": 0, "magnetic_order": "none"}, "notes_on_the_results": {"notes": ["The density of states is averaged over much less than 0.1 eV, and a mean over that range differs from it.", "The anisotropic transition temperature is from equations that let the gap vary over the Fermi surface, and follow the density of states away from the Fermi level. At a quarter of that temperature, the middle 90% of the states at the Fermi level have gaps of 0.27 to 0.32 meV, a spread of 19% of their mean.", "With an eighth of the points on the mesh for the Fermi surface, λ comes out within 1%, and the transition within 0.1 K. The full mesh's density of states is within 3% of the converged one. The phonons' own mesh wasn't refined. At q = (0, 0, 0.5) and q = (0.5, 0, 0.5) in the reciprocal axes of the cell that is given, where a distortion would double the primitive cell, the phonons are merely interpolated, so an instability there could be missed."]}, "run_times": {"this_property": ["r²SCAN single point, 2 runs (9 atoms): 12 s (54 k-points) and 42 s (588 k-points) on 4 vCPUs (Intel Xeon).", "r²SCAN relaxation (9 atoms, 225 k-points, 4 steps): 39 s on 4 vCPUs (Intel Xeon).", "r²SCAN DFPT electron–phonon coupling with its ground state, Boltzmann resistivity and Eliashberg equations (9 atoms, 324 k-points, 12-point q-mesh, 6,144-point fine k- and q-mesh): 15 min on 60 vCPUs (Intel Xeon).", "Together these used 15 vCPU-hours."]}}